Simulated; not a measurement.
{"formula": "BaBi2B4O10", "space_group": "P2_1/c", "property": "surface energy and band edges", "of": {"face": "(1 0 -2)", "termination": "O, with B at 0.15 Å beneath it as cut"}, "method": {"name": "r²SCAN on a slab, with HSE06 for the band edges that are marked so", "program": "dft", "known_error": "In our tests on ten faces, ionisation energies were on average 0.4 eV off in HSE06 and 0.8 in r²SCAN, and up to 1.1 and 1.7 too low (MgO), and seven faces' affinities 0.3 and 0.4 eV off on average, and up to 0.9 and 1.2; the surface energy is untested."}, "notes": ["The cut parts groups that share a corner in the crystal, and leaves the bridging O on only one of them. Such a face may bond again in a way that wasn't found, and lie much lower.", "The cut breaks 17.6 Ba–O (2.86 to 3.14 Å), 2.9 Bi–O (2.60 Å) and 2.9 B–O (1.51 Å) bonds per nm², for the two new faces together.", "The slab is bare and stoichiometric. A learned potential (PET-OMat) chose its cut and starting positions, from which r²SCAN relaxed it, with its middle held. A reconstruction may have been missed.", "The remaining notes are on the crystal's structure and ground state.", "With spin–orbit coupling a gap in r²SCAN is usually too narrow, so it needn't be nearer the real one than the gap without."], "caution": "The crystal's structure or ground state is in some doubt; see the notes after the results.", "values": {"surface_energy_J_per_m2": 0.66, "ionisation_energy_eV": 5.71, "electron_affinity_eV": 1.79, "ionisation_energy_hse06_eV": 6.27, "electron_affinity_hse06_eV": 1.57, "gap_at_face_eV": 3.92, "tensile_surface_stress_averaged_over_directions_N_per_m": 0.1, "outer_atoms_move_out_from_slab_middle_A": {"O": -0.11}}, "structure": {"cell": {"a": 10.173, "b": 6.392, "c": 12.491, "beta": 102.99}, "sites": [["Ba", "4e", 0.1276, 0.0936, 0.3765], ["Bi", "4e", 0.273, 0.6493, 0.6283], ["Bi", "4e", 0.4834, 0.178, 0.6169], ["B", "4e", 0.0063, 0.1094, 0.1048], ["B", "4e", 0.1971, 0.1292, 0.659], ["B", "4e", 0.2166, 0.5842, 0.3276], ["B", "4e", 0.3879, 0.2049, 0.8297], ["O", "4e", 0.0556, 0.5818, 0.6374], ["O", "4e", 0.0889, 0.2353, 0.5766], ["O", "4e", 0.1264, 0.6641, 0.3996], ["O", "4e", 0.1323, 0.0083, 0.73], ["O", "4e", 0.2733, 0.5024, 0.0966], ["O", "4e", 0.2874, 0.7272, 0.7982], ["O", "4e", 0.2889, 0.2124, 0.2257], ["O", "4e", 0.313, 0.0653, 0.8885], ["O", "4e", 0.4385, 0.124, 0.4054], ["O", "4e", 0.4959, 0.0965, 0.7901]], "relaxed_in": "r²SCAN", "starting_structure": "a calculated one from the Materials Project", "slab": {"atoms": 204, "thickness_A": 17.4, "surface_cell": {"a": 6.39, "b": 21.35, "gamma": 90.0}}}, "ground_state": {"method": "r²SCAN", "program": "dft", "energy_above_hull_meV_per_atom": 0, "magnetic_order": "none"}, "notes_on_the_results": {"notes": ["The values leave out spin–orbit coupling, which takes the crystal's gap from 3.92 to 3.51 eV, and can move both band edges.", "The remaining notes are on the crystal's structure and ground state.", "The ground state's band edges weren't searched for again with spin–orbit coupling, so its gap with that may be too wide.", "Without spin–orbit coupling, a wide gap in r²SCAN of an oxide of Bi is typically within about 10% of the measured edge of absorption."]}, "run_times": {"this_property": ["The learned potential PET-OMat, first guess at the structure, which DFT may not use (68 atoms): 29 s on 4 vCPUs (AMD EPYC).", "The learned potential PET-OMat, screening and relaxations of candidate slabs, 6 runs: from 11 s (at most 128 atoms) to 21 min (at most 200 atoms, 8 faces) on 16 vCPUs (AMD EPYC), summing to 42 min.", "r²SCAN relaxation in a fixed cell, 8 runs (cell with vacuum): from 28 s (68 atoms, 6 k-points, 7 steps) to 3.1 min (204 atoms, 4 k-points, 9 steps) on 16 vCPUs, summing to 14 min.", "r²SCAN single point, 15 runs: from 12 s (68 atoms, 16 k-points) to 1.8 min (204 atoms, 4 k-points, cell with vacuum) on 16 vCPUs (AMD EPYC), summing to 11 min.", "r²SCAN single point with band energies, 6 runs: from 11 s (68 atoms, 12 k-points, bands at 1 k-point) to 4.9 min (204 atoms, 4 k-points, bands at 14 k-points, cell with vacuum) on 16 vCPUs, summing to 15 min.", "HSE06 single point with band energies (68 atoms, 12 k-points, bands at 2 k-points): 46 s on 32 vCPUs (AMD EPYC).", "HSE06 single point, 4 runs (cell with vacuum): from 52 s (68 atoms, 4 k-points) to 4.2 min (136 atoms, 2 k-points) on 16 vCPUs, summing to 9.8 min.", "Together these used 25 vCPU-hours.", "These runs were for 4 cuts of its faces together."]}}